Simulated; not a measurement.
{"title": "Bi dissolved in NbC", "series": ["Bi in conducting carbides, on a metal's site", "Bi in conducting carbides, on a non-metal's site", "Guests in NbC, on the C site", "Guests in NbC, on the Nb site"], "method": "Plane-wave PAW DFT in our DFT code, in a neutral periodic cell of the ideal crystal, of fixed size, at 0 K, with no zero-point energy or spin–orbit coupling. The learned potentials PET-MAD-S 1.6 and PET-OMat-S 1.0 proposed starting structures, and give none of the values. r²SCAN relaxed them with quicker settings: a 2×2×2 k-mesh, a smearing of 0.2 eV, coarser grids, larger cores for a host's late metals, and plane waves that fade out around 390 eV. r²SCAN's energies are single points at those structures, on a 5×5×5 mesh (interpolated from a coarser one) with that cutoff at 390 eV and a search for lower electronic and magnetic states, and are extrapolated from a smearing of 0.1 eV to none. PBEsol, RPBE and optB86b-vdW gave single points on the coarse mesh, with spin only where r²SCAN has moments and with those structures stretched to each one's own lattice, and take r²SCAN's correction for the mesh.", "definitions": "A solution energy is that of putting one guest atom in the crystal, and is positive where that costs energy. The guest comes from rhombohedral Bi. A removed host atom goes to a reservoir at either of two limits. Each is where the host meets that pure element (body-centred cubic Nb; diamond) or, if that comes first, where the other element's vacancies cost nothing. Each method has its own limits, which are named as in r²SCAN. These are outer bounds, which ignore antisites, the host's other compounds and any that the guest would form. A relaxation volume is by how much the defect would swell a free crystal, from the cell's pressure. The strain energy is roughly what that swelling would take off the solution energy, and hasn't been taken off. A route's highest saddle includes the making of any vacancy, and so is its activation energy in equilibrium, along its easiest direction. Routes and sites that aren't listed aren't compared, and may be lower.", "known_errors": "These solution energies haven't been checked against measurements. In compounds, activation energies were on average 51% off the measured ones, and 9 of 10 were too high. That misses our mark for the values. In tests, a final mesh 1.6 times as dense moved 9 solution energies by 0.03 eV on average (0.9% of their size, and 0.06 eV at most). Cells of twice the size moved 15 solution energies by 0.05 eV on average (1.4% of their size, and 0.19 eV at most). VASP in our DFT code's place moved 9 solution energies by 0.01 eV on average (0.3% of their size, and 0.03 eV at most).", "doubts": ["Some of these results are doubtful; see the notes after them."], "host": {"name": "NbC", "structure": "rock salt", "space_group": "Fm-3m (225)", "r²SCAN lattice constants, Å": [4.482, 4.482, 4.482], "r²SCAN bulk modulus, GPa": 311, "supercell": "128 sites, at least 12.68 Å from their images", "formation energy, eV per atom": {"r²SCAN": -0.69, "PBEsol": -0.63, "RPBE": -0.61, "optB86b-vdW": -0.65}, "r²SCAN mean Bader charges, e": {"Nb": 1.85, "C": -1.85}, "r²SCAN chemical potentials, in eV from the pure elements'": {"Nb-rich (where C vacancies cost nothing)": {"Nb": -1.32, "C": -0.06}, "C-rich": {"Nb": -1.38, "C": 0.0}}}, "sites": {"on the Nb site": {"solution energy, eV": {"against pure Nb": {"r²SCAN": 7.6, "PBEsol": 7.42, "RPBE": 7.31, "optB86b-vdW": 7.38}, "Nb-rich (where C vacancies cost nothing)": {"r²SCAN": 6.28, "optB86b-vdW": 6.2}, "C-rich": {"r²SCAN": 6.21, "optB86b-vdW": 6.08}}, "agreement": "r²SCAN, PBEsol, RPBE and optB86b-vdW put its value against pure Nb from 7.31 to 7.60 eV, a spread of 4% of r²SCAN's value.", "in r²SCAN": {"guest's nearest atoms' distances, Å": {"C": [2.34, 2.34, 2.34, 2.34, 2.34, 2.34]}, "guest's Bader charge, e": 1.47, "guest's Bader volume, Å³": 14.3, "guest's moment, μB": 0.0, "relaxation volume, Å³": 9.6, "those distances in the perfect crystal, Å": {"C": [2.24, 2.24, 2.24, 2.24, 2.24, 2.24]}, "guest's distance from the site, Å": 0.0, "largest move of a host atom, Å": 0.1, "strain energy of the fixed cell, eV": 0.06, "atoms around the guest (x y z from it, Å)": "C 0.00 -2.34 0.00; C -2.34 0.00 0.00; C 0.00 2.34 0.00; C 0.00 0.00 2.34; C 0.00 0.00 -2.34; C 2.34 0.00 0.00; Nb -2.29 -2.29 0.01; Nb -0.01 2.29 2.29; Nb 2.29 2.29 -0.01; Nb 0.02 -2.29 -2.29; Nb 2.29 -0.01 2.29; Nb -2.29 0.02 -2.29; Nb -2.29 0.00 2.30; Nb -2.29 2.30 0.00; Nb 2.30 -2.29 0.00; Nb 0.00 -2.30 2.29; Nb 0.00 2.30 -2.29; Nb 2.30 0.00 -2.30"}}, "on the C site": {"solution energy, eV": {"against pure C": {"r²SCAN": 9.01, "PBEsol": 8.71, "RPBE": 8.79, "optB86b-vdW": 8.76}, "Nb-rich (where C vacancies cost nothing)": {"r²SCAN": 8.95, "optB86b-vdW": 8.63}, "C-rich": {"r²SCAN": 9.01, "optB86b-vdW": 8.76}}, "agreement": "r²SCAN, PBEsol, RPBE and optB86b-vdW put its value against pure C from 8.71 to 9.01 eV, a spread of 3% of r²SCAN's value.", "in r²SCAN": {"guest's nearest atoms' distances, Å": {"Nb": [2.57, 2.57, 2.57, 2.57, 2.57, 2.57], "C": [3.19, 3.19, 3.19, 3.19, 3.19, 3.19, 3.19, 3.19, 3.19, 3.19, 3.2, 3.2]}, "guest's Bader charge, e": -0.6, "guest's Bader volume, Å³": 19.8, "guest's moment, μB": 0.0, "relaxation volume, Å³": 22.9, "those distances in the perfect crystal, Å": {"Nb": [2.24, 2.24, 2.24, 2.24, 2.24, 2.24]}, "guest's distance from the site, Å": 0.0, "largest move of a host atom, Å": 0.33, "strain energy of the fixed cell, eV": 0.35, "atoms around the guest (x y z from it, Å)": "Nb 0.01 -2.57 0.01; Nb -0.01 -0.01 2.57; Nb 2.57 -0.01 -0.01; Nb 0.01 0.01 -2.57; Nb -0.01 2.57 -0.01; Nb -2.57 0.01 0.01; C 2.25 0.00 2.25; C 0.00 -2.25 -2.26; C -2.26 -2.25 0.00; C 2.25 2.26 0.00; C 0.00 2.26 2.25; C -2.26 0.00 -2.26; C 2.26 -2.26 0.00; C 0.00 -2.26 2.26; C 2.26 0.00 -2.26; C -2.26 0.00 2.26; C 0.00 2.26 -2.26; C -2.26 2.26 0.00"}}}, "compared": {"Nb-rich (where C vacancies cost nothing)": {"lowest of these sites": {"r²SCAN": "Nb site", "optB86b-vdW": "Nb site"}, "each route's highest saddle over the guest on its lowest site, eV": {"by Nb vacancies": {"r²SCAN": 6.57, "optB86b-vdW": 6.9}, "by C vacancies": {"r²SCAN": 6.04, "optB86b-vdW": 5.84}}, "lowest of these routes": {"r²SCAN": "by C vacancies", "optB86b-vdW": "by C vacancies"}}, "C-rich": {"lowest of these sites": {"r²SCAN": "Nb site", "optB86b-vdW": "Nb site"}, "each route's highest saddle over the guest on its lowest site, eV": {"by Nb vacancies": {"r²SCAN": 6.5, "optB86b-vdW": 6.78}, "by C vacancies": {"r²SCAN": 6.23, "optB86b-vdW": 6.21}}, "lowest of these routes": {"r²SCAN": "by C vacancies", "optB86b-vdW": "by C vacancies"}}}, "notes_on_the_results": {"doubts": ["In PBEsol and RPBE, unlike r²SCAN, this ideal crystal would gain by forming vacancies or its elements at any chemical potentials, so they have no values at the limits. In PBEsol that may come only from a slight distortion of the perfect supercell.", "The route by Nb vacancies has doubts, which its own record lists.", "The route by C vacancies has doubts, which its own record lists."]}, "run_times": ["r²SCAN relaxation of the perfect supercell, in our DFT code (128 atoms): 99 s on 16 vCPUs (AMD EPYC).", "r²SCAN single points at the full cutoff, on the fine mesh with a search for lower electronic states, and on the coarse mesh, in our DFT code (128 atoms): 658 s on 16 vCPUs (AMD EPYC).", "single points in PBEsol, RPBE, optB86b-vdW, in our DFT code (128 atoms): 96 s on 8 vCPUs (AMD EPYC).", "relaxations of a reference crystal or molecule in each functional, in our DFT code, 8 runs (1 to 8 atoms): 4 to 50 s each on 8 vCPUs (AMD EPYC, Intel Xeon 6975P-C).", "a search for single sites' forms with the learned potential PET-OMat-S 1.0, which only proposes structures, 2 runs (128 atoms): 61 s each on 4 vCPUs (AMD EPYC).", "r²SCAN relaxations of one site, in our DFT code, 2 runs (128 atoms): 86 to 182 s each on 8 vCPUs (AMD EPYC 9755).", "r²SCAN single points at the full cutoff, on the fine mesh with a search for lower electronic states, and on the coarse mesh, in our DFT code, 2 runs (128 atoms): 27 to 34 s each on one H100.", "single points in PBEsol, RPBE, optB86b-vdW, in our DFT code, 2 runs (128 atoms): 10 s each on one H100."]}